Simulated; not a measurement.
{"fragment": "OH", "formula": "HO", "covered_by": "F*, 12 in the cell, or 11.9 a nm²", "face": "Rh(111)", "about": "Part of a network of reactions for the thermal atomic layer deposition of Rh on itself. The slab was cut from the crystal at rev-vdW-DF2's lattice (a = 3.811 Å), and is 6.6 Å thick, with its lowest 50% of atoms held. In rev-vdW-DF2's tests of this slab with Cl, CO and an adatom, a finer k-mesh than the energies' moved an energy of adsorption by up to 0.01 eV (0.6%), a wider cell (where the site was the same) by 0.04 eV (2.1%), and more held layers by 0.06 eV (3.0%), where the percentages are of those energies' mean size. The clean slab has no moment in rev-vdW-DF2, but r²SCAN+rVV10 has a magnetic state that is 3 meV an atom lower, which isn't used.", "method": "Plane-wave PAW DFT in our DFT code. rev-vdW-DF2 made the structures and vibrations, from starts that learned potentials proposed, and r²SCAN+rVV10, optB88-vdW and RPBE are single points on those structures. optB88-vdW is close kin to rev-vdW-DF2, so their agreement shows little. RPBE has no dispersion, so it binds large fragments too weakly, to the slab and to each other. A star marks what is adsorbed. Energies are electronic, with no zero-point energy unless they say so. PET-MAD ran with D3 dispersion. The slab is Rh64, with its lowest 32 atoms held, in a cell of 1.01 nm² by 22.5 Å, with a dipole correction. Its k-mesh is 2×2 shifted for structures and 3×3 shifted for energies, which are extrapolated from a Gaussian smearing of 0.2 eV. Each energy had a search for lower electronic states. rev-vdW-DF2's also tested for a magnet, and the other methods have spin only where it found one. In a bond or a structure the slab's atoms are marked (s) and the layer's (l), and z is from the slab's highest atom under the layer alone. Atoms count as bonded within 1.22 times the sum of their covalent radii plus 0.1 Å, and hollows of different stacking aren't told apart. Wavenumbers are with the slab held still, so by the reduced mass the stretch of a bond to one of its atoms is too low, by up to about half where that atom is much the lighter. The layer is held still too, so the stretch of a heavy atom's bond to one of its light atoms can be several times too low. The layer's copies are spectators, and whatever the equation names is added to them. Every structure has that same count, which stay whole on the slab but are arranged anew, and its energy is taken against the layer alone, as its own search arranged it, which needn't be the lowest way. What is added can squeeze the spectators into the rest of a small cell, which can cost more than on a wide face at this coverage. Only a metal atom that is added, bare or in a complex, may bond to spectators, and not if one of its ligands is their like. Any other bond to one counts as another species, and so as another step. Whether such a layer would form, or last at a process's temperature, isn't tested here.", "the_layer_alone_in_rev-vdW-DF2": {"copies_by_their_bonds": {"F to 2 Rh": 6, "F to 1 Rh": 4, "F to 3 Rh": 2}}, "known_errors": ["Against 9 binding energies of H, O and small molecules on Ru, Rh and Ir, derived from measurements, the mean absolute error was 0.33 eV (29% of the mean size) in rev-vdW-DF2, 0.49 (43%) in r²SCAN+rVV10, 0.33 (29%) in optB88-vdW and 0.29 (25%) in RPBE. In rev-vdW-DF2, all of them were too strong. RPBE's error is mostly that of NH₃ and two alkanes, which it binds too weakly or not at all. In rev-vdW-DF2, 7 differences between them of over 0.2 eV (0.61 on average) were 25% off, and 100% had the right sign. So rev-vdW-DF2 missed our pass mark (0.2 eV and 25%, with differences under 50% off and 85% right in sign). Trends between faces are barely tested. No measured case had a halogen, a precursor or a large ligand, or was on Mo or a compound.", "That check is of clean faces. Among spectators only two values were checked, water's binding among O on Ru and CO's barrier to burning among O on Rh (with 0.44 of a layer, against the measured 0.5), and the mean absolute error was 0.18 eV (20% of the mean size) in rev-vdW-DF2, 0.33 (37%) in r²SCAN+rVV10, 0.18 (21%) in optB88-vdW and 0.27 (30%) in RPBE. These are too few for a pass.", "A lower arrangement may exist. A fragment that is no step's reactant has seldom had such a start.", "Of 161 random states and tops on covered faces, a search twice as long from another seed found one lower by over 0.1 eV for 29 (18%), by 1.12 eV at most, and only a higher one for 25. It found one for 1 of the 2 that had none.", "In 14 random cases with no spin in the narrower cells, VASP's r²SCAN+rVV10 gave the saddles' heights over their two ends within 0.008 eV of this program's on average (1.0% of their mean size), and 0.04 eV at worst."], "search": "The learned potential PET-MAD relaxed 72 starts, and then 64 changes to the lowest. Some were set aside, as it bonded to a spectator (11 starts). Another learned potential relaxed the lowest again. DFT relaxed 4 of the proposed structures.", "reaction": "H2O(g) → OH* + 0.5 H2(g)", "its_energy_eV": {"covered": {"rev-vdW-DF2": 0.3, "r²SCAN+rVV10": 0.3, "optB88-vdW": 0.29, "RPBE": 0.92, "range": "0.63 eV, 139% of their mean size (0.01 eV without RPBE)", "signs": "agree"}, "clean": {"rev-vdW-DF2": -0.02, "r²SCAN+rVV10": -0.18, "optB88-vdW": -0.05, "RPBE": 0.53}}, "rise_from_the_clean_face_eV": {"rev-vdW-DF2": 0.32, "r²SCAN+rVV10": 0.48, "optB88-vdW": 0.33, "RPBE": 0.39, "range": "0.16 eV, 42% of their mean size (0.16 eV without RPBE)", "signs": "agree"}, "in_rev-vdW-DF2": {"bonded": "O to 2 Rh", "bonded_on_the_clean_face": "O to 3 Rh", "bonds_to_the_slab_Å": {"O1–Rh(s)": [2.02, 2.02]}, "own_bonds_Å": {"O1–H2": 1.03}, "bader_charge_e": -0.22, "bader_charges_e": {"O1": -0.86, "H2": 0.64}, "work_function_eV": {"the_layer_alone": 8.14, "with_it": 8.09}, "wavenumbers_cm-1": "269 345 479 992 1003 2733", "to_the_nearest_spectators_Å": ["H2–F(l) 1.53", "O1–F(l) 2.83", "O1–F(l) 2.83"], "structure_Å": "O1 0.00 0.00 1.60; H2 -0.80 -0.46 2.05; Rh(s) 0.54 -1.20 0.06; Rh(s) -0.77 1.07 0.06; F(l) -2.13 -1.21 1.93; F(l) -0.89 2.69 1.50; F(l) 1.87 -2.11 1.49"}, "run_times": ["a search for a fragment's layers with the learned potential PET-MAD (88 atoms): 1,709 s on 16 vCPUs (AMD EPYC).", "anneals by molecular dynamics, and relaxations with a learned potential, and not DFT (76 atoms): 104 s on one shared H100.", "relaxations with a learned potential, and not DFT, 2 runs (76 to 78 atoms): 1 to 2 s each on one shared H100.", "rev-vdW-DF2 relaxation of a slab in our DFT code, 8 runs (76 to 78 atoms): 58 to 342 s each on 16 vCPUs (AMD EPYC, Intel Xeon).", "rev-vdW-DF2 single point on a slab in our DFT code, with a search for lower electronic states, 3 runs (76 to 78 atoms): 21 to 396 s each on 16 vCPUs (AMD EPYC, Intel Xeon).", "a search for a fragment's poses with the learned potential PET-MAD (66 atoms): 67 s on 16 vCPUs (AMD EPYC).", "a search for a fragment's poses among spectators with the learned potential PET-MAD (78 atoms): 415 s on 16 vCPUs (AMD EPYC).", "r²SCAN+rVV10 single point on a slab in our DFT code, with a search for lower electronic states, 2 runs (76 to 78 atoms): 120 to 200 s each on 16 vCPUs (AMD EPYC, Intel Xeon).", "optB88-vdW single point on a slab in our DFT code, with a search for lower electronic states, 2 runs (76 to 78 atoms): 36 to 51 s each on 16 vCPUs (AMD EPYC).", "RPBE single point on a slab in our DFT code, with a search for lower electronic states, 2 runs (76 to 78 atoms): 35 s each on 16 vCPUs (AMD EPYC).", "rev-vdW-DF2 force constants of an adsorbate by finite differences in our DFT code (78 atoms): 146 s on 16 vCPUs (AMD EPYC)."]}